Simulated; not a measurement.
{"formula": "EuDy2S4", "space_group": "Pnma", "property": "refractive index and optical absorption", "method": {"name": "r²SCAN by independent particles, moved to HSE06's gap, without excitons, local fields, phonons or spin–orbit coupling", "program": "our DFT code", "known_error": "We have no test on magnets or with 4f electrons held in the core, and in our tests on 54 other crystals with direct gaps over 1.2 eV, it missed the refractive index measured below the gap by 3% on average."}, "notes": ["Spin–orbit coupling, which is left out, may lower the onsets.", "The onsets share the error of HSE06's gap. In our tests on three rock-salt chalcogenides of divalent europium, HSE06's gap was 1 to 1.5 eV narrower than the measured one, and we have no test on its other compounds.", "The remaining notes are on the crystal's structure and ground state.", "Dy is calculated as trivalent, with its 4f electrons held in the core, so their moment and levels are left out. Its PAW file is pslibrary's, regenerated with an added f projector that was set by agreement with VASP.", "r²SCAN can make the volume of a compound of divalent Eu 5% too small.", "r²SCAN puts europium's filled 4f states too high, so the real gap may be much wider than r²SCAN's.", "r²SCAN can choose the wrong magnetic order, or give one to a crystal that really has none."], "caution": "Some of these results are doubtful; see the notes after them.", "values": {"refractive_index_at_long_wavelengths": 2.45, "electronic_permittivity": 6.01, "refractive_index_at_589_nm": 2.43, "refractive_index_at_589_nm_by_polarisation": {"along a": 2.57, "along b": 2.28, "along c": 2.46}, "birefringence_at_long_wavelengths": 0.173, "birefringence_at_589_nm": 0.288, "abbe_number": null, "onset_of_direct_absorption_at_1_per_μm_eV": 1.64, "onset_above_band_gap_eV": 0.0, "onset_of_direct_absorption_at_10_per_μm_eV": 2.57, "direct_absorption_at_589_nm_per_μm": 7.5, "efficiency_of_an_ideal_solar_cell_0.5_μm_thick_by_direct_absorption_percent": 30.0}, "structure": {"cell": {"a": 11.885, "b": 3.965, "c": 14.248}, "sites": [["Eu", "4c", 0.2432, 0.25, 0.1617], ["Dy", "4c", 0.0693, 0.25, 0.3896], ["Dy", "4c", 0.0813, 0.25, 0.8994], ["S", "4c", 0.0869, 0.25, 0.5797], ["S", "4c", 0.2919, 0.25, 0.8212], ["S", "4c", 0.3673, 0.25, 0.5281], ["S", "4c", 0.478, 0.25, 0.2843]], "relaxed_in": "r²SCAN", "starting_structure": "a calculated one from the Materials Project"}, "ground_state": {"method": "r²SCAN", "program": "our DFT code", "energy_above_hull_meV_per_atom": 0, "magnetic_order_without_the_4f_moments_of_Dy": "antiferromagnetic", "kind_of_order_is_decided_in_this_method": false}, "notes_on_the_results": {"notes": ["Every transition is moved up by 1.46 eV, which makes the least direct gap 1.64 eV, as in HSE06. That is also its band gap.", "The transition across r²SCAN's least direct gap, at Γ, is weak: its Kane energy 2|p|²/m is 0.03 eV, as a mean over polarisations (0.00 along a, 0.10 along b and 0.00 along c). That is summed over the 2 transitions within about 0.03 eV of the lowest. No transition at that point up to 3.0 eV higher has a mean Kane energy of 1 eV.", "Some polarisation reaches 1 per μm at 1.64 eV, and at 1.78 eV all of them do, a spread of 0.14 eV. By axis, it is first reached at 1.78 eV along a, 1.64 eV along b and 1.71 eV along c.", "Up to 9 eV, the mean ε₂, smoothed, has peaks of 2.3 at 1.9 eV, 2.0 at 2.7 eV, 7.8 at 5.7 eV and 8.1 at 7.9 eV.", "Light of 589 nm lies above the direct gap, so the index there is the real part of a complex one, which we haven't tested and which can change fast with the wavelength. The mean index doesn't rise from 656 nm to 486, where it is 2.57 and 2.53, so it has no Abbe number.", "Sunlight (AM1.5G) offers 24.5 mA/cm² above the band gap of 1.64 eV, of which a film 500 nm thick on a mirror, with no reflection at its front, absorbs 24.3. With only the radiative loss of a perfect absorber with that gap, a film's efficiency would be 30.0%. That is as uncertain as the absorption near the edge.", "The shift exceeds the gap that it corrects, so the strength of the absorption near the edge is uncertain. Where that absorption is strong, the index is uncertain too, even at long wavelengths. In a magnet one shift for all transitions is crude, and those within an ion's own shell, which colour many such crystals, are missing. The 4f electrons of Dy are held in the core, so every transition from or to them is missing, and the real crystal can absorb light below these onsets. r²SCAN misplaces the f levels of Eu, so the transitions from or to them are unreliable.", "The remaining notes are on the crystal's structure and ground state.", "Learned potentials relaxed some other structures of this formula and put them higher, and DFT didn't calculate them, so one may still be lower.", "The magnetic order is undecided, since the lowest states are too close to rank with confidence."]}, "run_times": {"this_property": ["Our DFT code, HSE06 single point with band energies (28 atoms, 12 k-points, bands at 4 k-points, spin-polarised): 11 min on 32 vCPUs (AMD EPYC).", "Our DFT code, r²SCAN single point with independent-particle optics, 2 runs (28 atoms, 56 k-points, spin-polarised): 2.7 min (1 k-point for the optics, 123 empty bands) and 57 min (211 empty bands) on 16 vCPUs (AMD EPYC).", "Together these used 22 vCPU-hours."]}}